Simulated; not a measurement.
{"formula": "Y2SnTe", "space_group": "I4_1/amd", "property": "orbital make-up of the electronic states", "method": {"name": "r²SCAN+rVV10, with Löwdin's projections of the states", "program": "our DFT code", "known_error": "In our tests on 61 crystals, our DFT code and VASP agreed within 0.05 eV on a centre and 1 point on a share nine times in ten, but another choice of orbitals often changes a share by 10 to 60% of itself, and typically moves a centre by 0.1 eV, or by 0.3 for an early metal's d and 0.7 for a metal's p."}, "notes": ["Our DFT code projects the states on free atoms' orbitals, made orthogonal by Löwdin's method, and our own script averages over energy, so counts and shares are approximate.", "A shell's centre is the mean energy of the middle 80% of its filled states, over all its element's atoms, and its marks are the means around their 10% and 90% points. Its count includes its share of the bonds, so a formally empty shell has one too.", "Energies are from the Fermi level, and states are counted down to −17 eV. A shell may have gaps between its marks, so its centre is a mean and needn't be a level. Weight in a distant band can pull a mark far out, and the centre too.", "Densities of states are of both spins, and are converged to about 5%, except beside narrow peaks and in dips. Those at the Fermi level are averaged over about 0.1 eV, so beside a steep edge they take in its tail.", "The rest of the states lies in shells that aren't named, such as most elements' outer s, or in no orbital, as between the atoms. Most metals' empty p shells aren't projected on, so their neighbours' counts and shares take in part of that weight.", "The d shell of Y is wide enough to take in part of the neighbours' states, so its weight in the filled states and at the Fermi level can be too high.", "These states are calculated without spin–orbit coupling, which would split Sn 5p and Te 5p."], "structure": {"origin_choice": 2, "cell": {"a": 6.178, "c": 12.425}, "sites": [["Y", "8e", 0, 0.25, 0.1199], ["Sn", "4a", 0, 0.75, 0.125], ["Te", "4b", 0, 0.25, 0.375]], "relaxed_in": "r²SCAN+rVV10", "starting_structure": "a calculated one from the Alexandria database"}, "values": {"filled_shells": {"Y 4d": {"electrons_per_atom": 2.0, "centre_eV": -2.39, "lower_mark_eV": null, "upper_mark_eV": -0.6}, "Sn 5s": {"electrons_per_atom": 1.4, "centre_eV": -7.04, "lower_mark_eV": -7.5, "upper_mark_eV": -5.7}, "Sn 5p": {"electrons_per_atom": 3.3, "centre_eV": -1.38, "lower_mark_eV": -3.1, "upper_mark_eV": -0.6}, "Te 5s": {"electrons_per_atom": 1.6, "centre_eV": -12.09, "lower_mark_eV": -12.3, "upper_mark_eV": -11.7}, "Te 5p": {"electrons_per_atom": 4.5, "centre_eV": -3.78, "lower_mark_eV": -4.6, "upper_mark_eV": -2.5}}, "states_at_the_fermi_level_per_eV_per_atom": 0.15, "mean_states_per_eV_per_atom_in_ranges_from_the_fermi_level": {"−1.5 to 0 eV": 0.64, "−0.3 to 0 eV": 0.16, "0 to 0.3 eV": 0.14, "0 to 1.5 eV": 0.32}, "shares_at_the_fermi_level_percent": {"Y 4d": 59, "Sn 5p": 29, "Te 5p": 8, "the rest": 4}, "states_at_the_fermi_level_per_eV_per_atom_of_its_element": {"Y 4d": 0.17, "Sn 5s": 0.001, "Sn 5p": 0.17, "Te 5s": 0.001, "Te 5p": 0.047}}, "ground_state": {"method": "r²SCAN+rVV10", "program": "our DFT code", "energy_above_hull_meV_per_atom": 0, "magnetic_order": "none"}, "notes_on_the_results": {"notes": ["Part of Y 4d lies far down, among the s bands, which pull its lower mark down to −7.1 eV, so that isn't given as a value.", "Within 1.5 eV of the Fermi level the density of states, per eV and atom and averaged over about 0.1 eV, is highest (1.04) at −0.95 eV. It stays above half of that from −2.12 to −0.48 eV, which reaches beyond those 1.5 eV. Within 1.5 eV of the Fermi level it is lowest (0.14) at −0.05 eV."]}, "run_times": {"this_property": ["Our DFT code, r²SCAN+rVV10 single point with density of states (8 atoms, 7×7×7 k-mesh, 12×12×12 k-mesh for the density of states): 17 s on 16 vCPUs (AMD EPYC)."]}}